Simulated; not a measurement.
{"material": "amorphous W₅₀Zr₅₀", "nominal_atomic_percent": {"W": 50.0, "Zr": 50.0}, "how_its_cells_were_made": "The learned potential PET-MAD-S 1.6 cooled 6 melts of about 100 atoms (starting temperature 2400 to 2700 K) at 19 to 22 K/ps, with its pressure corrected to DFT's, to 45% of their starting temperature, and then to 300 K in a few ps. VASP, in r²SCAN at one k-point, without spin, then relaxed each glass's atoms and volume at 0 K. So fast a quench leaves more disorder than a real glass has, and the composition may really crystallise or unmix.", "cell": "Number 1 of 6. One cell's values scatter about the glass's.", "atoms_in_the_cell": {"W": 50, "Zr": 50}, "structure": {"method": "A learned potential's quench, relaxed in r²SCAN by VASP.", "cubic_cell_side_angstrom": 12.507, "positions_angstrom": {"W": [[3.9, 4.99, 5.11], [12.0, 3.84, 12.29], [5.2, 4.76, 2.02], [8.98, 8.29, 0.38], [8.35, 8.6, 9.72], [2.17, 5.48, 2.96], [4.93, 7.28, 6.66], [1.29, 12.03, 3.17], [7.33, 3.78, 0.36], [7.66, 1.12, 9.3], [1.87, 2.69, 10.94], [10.52, 9.08, 2.52], [6.72, 2.41, 6.95], [5.93, 3.47, 4.51], [8.02, 8.72, 3.31], [11.26, 12.08, 7.02], [6.2, 7.96, 11.43], [7.56, 0.76, 4.41], [4.75, 9.81, 5.66], [2.86, 0.23, 11.13], [4.25, 9.88, 11.72], [2.42, 10.35, 9.85], [5.33, 5.47, 11.84], [11.29, 9.85, 0.14], [9.54, 6.57, 2.77], [3.79, 4.47, 9.97], [0.8, 10.49, 7.5], [12.04, 3.13, 9.52], [1.18, 8.69, 11.53], [6.43, 10.82, 3.87], [10.98, 5.44, 10.46], [5.21, 12.04, 10.27], [0.52, 8.11, 9.11], [10.77, 8.04, 10.79], [11.41, 11.62, 2.03], [9.03, 1.02, 6.74], [1.19, 0.23, 5.81], [12.12, 5.29, 7.91], [2.21, 10.35, 5.18], [7.18, 1.19, 11.95], [2.95, 0.87, 1.53], [3.67, 3.01, 2.85], [12.21, 6.95, 3.6], [9.66, 5.05, 0.66], [7.07, 6.45, 1.25], [2.85, 8.9, 7.49], [4.98, 4.3, 7.45], [7.96, 4.46, 3.03], [10.49, 1.01, 9.09], [8.83, 2.9, 4.93]], "Zr": [[3.48, 11.83, 7.55], [1.59, 11.07, 0.35], [1.03, 0.7, 8.73], [7.27, 10.57, 11.42], [4.42, 1.8, 9.12], [2.73, 7.66, 4.65], [9.46, 2.0, 1.61], [6.18, 9.22, 1.38], [0.29, 1.79, 1.53], [1.47, 2.39, 4.14], [6.66, 3.61, 9.91], [5.23, 11.99, 0.86], [11.74, 2.48, 6.63], [3.68, 10.14, 2.69], [11.02, 0.91, 4.15], [12.18, 0.88, 11.51], [3.82, 2.2, 6.04], [11.95, 10.32, 4.77], [0.15, 7.75, 6.32], [6.23, 6.49, 8.91], [12.02, 6.75, 0.76], [11.44, 4.21, 2.83], [1.95, 3.46, 7.95], [9.24, 3.68, 8.13], [2.52, 6.2, 7.66], [0.96, 9.03, 2.39], [9.57, 12.26, 11.7], [8.66, 11.23, 8.6], [10.56, 9.38, 7.72], [4.64, 2.52, 12.27], [9.77, 7.89, 5.23], [0.93, 5.01, 5.33], [3.5, 7.51, 10.27], [6.3, 12.07, 6.86], [7.31, 8.77, 6.48], [6.3, 1.8, 2.25], [7.33, 5.5, 5.98], [4.21, 0.1, 4.3], [8.28, 5.95, 11.0], [11.88, 10.78, 10.01], [9.52, 2.85, 11.1], [5.65, 7.2, 3.8], [10.39, 5.1, 5.49], [5.51, 9.56, 8.87], [1.15, 5.57, 10.45], [9.06, 11.01, 5.12], [2.39, 4.57, 0.51], [8.52, 11.39, 1.9], [3.61, 7.39, 1.0], [9.64, 6.73, 8.19]]}}, "density": {"method": "The volume that VASP's r²SCAN gave after the learned potential's quench.", "known_error": "Against 31 measured amorphous metals it was 3% high on average, and its root-mean-square error in a change was 9%.", "g_per_cm3": 11.7}, "resistivity": {"method": "Calculated by the Kubo–Greenwood formula, in r²SCAN without spin, by our plane-wave PAW DFT code, at 500 eV on a shifted 3×3×3 mesh. The formula's delta function is broadened to a half-width of 0.1 eV at 1/e of its height. The conductivity is averaged over the axes. The structure is VASP's relaxed one, with no thermal motion, so the temperature enters only by the Fermi function. Spin–orbit coupling, localisation beyond the cell, and a real sample's impurities, voids and surfaces are left out.", "known_error": "It narrowly missed our bar on 93 measured amorphous metals with under 40% of Mn, Fe and Co. It was about 10% low on average, and the root-mean-square error of the logarithm was 26% (32% among films), against 53% for one constant. By a split made afterwards, the 71 that are based on transition metals give 21% against 28%, with 83% of clearly different pairs in the right order, where our bar is 85%. All ten that measure over 300 µΩ cm came out at 0.4 to 0.7 of that. Only one of the 93 held nitrogen, and none was a boride or phosphide of an early transition metal.", "at_300_k_microohm_cm": 143.0, "at_other_broadenings_microohm_cm": {"0.05 eV": 148.0, "0.2 eV": 145.0, "0.4 eV": 138.0}, "notes_on_the_results": {"cautions": ["Among the checked alloys that were calculated at 100 to 200 µΩ cm, one constant did as well as this method (22%), so a small difference from another such alloy may not be real."]}}, "density_of_states": {"method": "Our sums over the same levels, in r²SCAN without spin, by our plane-wave PAW DFT code, each broadened by exp(−x²/s²) with s = 0.15 eV, and counting both spins.", "known_error": "It wasn't checked against measurements. A measured Sommerfeld coefficient is larger than the bare one, by the electrons' coupling to vibrations and spins.", "at_the_fermi_level_per_ev_and_atom": 0.89}, "run_times": ["r²SCAN ground state and Kubo–Greenwood sums in our DFT code (100 atoms): 424 s on 16 vCPUs (AMD EPYC)."]}